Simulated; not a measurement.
{"formula": "AgAuTe2", "space_group": "Immm", "property": "electric field gradients and quadrupole couplings", "method": {"name": "r²SCAN+rVV10", "program": "dft", "known_error": "These runs use's own PAW data, which differ from the ground state's."}, "notes": ["The gradients are for atoms at rest. Vzz is the tensor's principal value of largest size. A coupling is the size of eQVzz/h, for the isotope's tabulated quadrupole moment Q (Stone, IAEA, INDC(NDS)-0833, 2021).", "Spin–orbit coupling is left out, which can move the gradients at and beside Au and Te. In our tests it moved some heavy elements' by next to nothing, and Bi's in Bi₂Se₃ by over half."], "caution": "Some of these results are doubtful; see the notes after them.", "structure": {"cell": {"a": 4.061, "b": 4.399, "c": 11.819}, "sites": [["Ag", "2a", 0, 0, 0], ["Au", "2c", 0.5, 0.5, 0], ["Te", "4j", 0.5, 0, 0.3438]], "relaxed_in": "r²SCAN+rVV10", "starting_structure": "a calculated one from the Alexandria database"}, "values": {"sites": {"Ag": {"Vzz_1e21_V_per_m2": 7.1, "asymmetry": 0.59}, "Au": {"Vzz_1e21_V_per_m2": 20.7, "asymmetry": 0.31, "Vzz_axis": "along b", "isotope": "197Au", "quadrupole_coupling_size_MHz": 274, "highest_NQR_line_MHz": 139}, "Te": {"Vzz_1e21_V_per_m2": -23.9, "asymmetry": 0.01}}}, "ground_state": {"method": "r²SCAN+rVV10", "program": "dft", "energy_above_hull_meV_per_atom": 52, "magnetic_order": "none"}, "notes_on_the_results": {"notes": ["By Löwdin's projections in the DFT code, Au's d orbitals hold 9.63 electrons, and dxy + dx²−y² − (dxz + dyz)/2 − dz² is −0.20, with z along the axis of Vzz. These counts move charge from anions to cations, so they compare only between sites with like neighbours, and to about 0.03 electron. A positive imbalance makes Vzz more positive, but uneven p orbitals, which aren't counted, often outweigh it.", "The gradient at Au is less sure than the known error says. Those of linear gold(I) were 11 to 38% too small, and those of square-planar gold(III) up to 1.9 mm/s off, most of all where the measured one is near zero.", "At Ag and Te, a coarser mesh of k-points may change the gradient by up to a quarter, or by 0.04 × 10²¹ V/m² where it is small."]}, "run_times": {"this_property": ["r²SCAN+rVV10 single point with electric field gradients (4 atoms, 10,800 k-points): 40 s on 16 vCPUs (Intel Xeon).", "r²SCAN+rVV10 single point with electric field gradients on a coarser k-mesh as a check (4 atoms, 3,840 k-points): 52 s on 4 vCPUs (Intel Xeon).", "r²SCAN+rVV10 single point (4 atoms, 2,048 k-points): 15 s on 16 vCPUs (AMD EPYC).", "Together these used 18 vCPU-minutes."]}}